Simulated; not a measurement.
{"film": "amorphous Ga–Zn oxide (Ga:Zn = 2:1)", "defect": "an oxygen vacancy", "method": "Plane-wave PAW DFT in VASP 6.6.1, with the potentials In_d, Ga_d_GW, Zn, O and H, at 450 eV, in a periodic amorphous cell of about 72 metal atoms, made self-consistent at the one k-point (¼, ¼, ¼). Each run begins with a rough one in PBEsol, which in a charged cell gives a BRMIX warning, as it starts from neutral atoms. Every run is a single point at a structure that r²SCAN relaxed in our DFT code, in a cell that a learned potential had quenched. A defect's structure is a minimum from a search about one site. It needn't be the lowest there, nor its charge the stable one. The cell has one defect for about 100 O, and a uniform background cancels any charge. Its O are matched to the perfect film's by the least movement, which also names any vacant site, and a distance from the defect is from the nearest of that site and its H. r²SCAN and LAK are meta-GGAs, and HSE06 is a screened hybrid. A quadrupole coupling, as NMR sees it, is C_Q = eQV_zz/h, where V_zz is the largest principal value in size of the electric field gradient at the nucleus, with the atoms at rest and no spin. η is that tensor's asymmetry, from 0 to 1, and near 1 the sign of C_Q means little. Q is 2.85783 for ²H, −25.58 for ¹⁷O, 772 for ¹¹⁵In, 107 for ⁷¹Ga and 122 for ⁶⁷Zn, in mb (Pyykkö, Mol. Phys. 116, 1328, 2018), the last good to 8%. The cores are frozen, so their polarisation is left out. The atoms described are any H, any hydroxyl's O, the nearest metal to any H on metal and, where electrons are trapped, the nearby metal or pair of metals whose spheres gain most s electrons in r²SCAN. Beside an H, those must also match the metals that hold the electrons in our DFT code. If that leaves no O or no metal, the most changed one is added, which is that within 4 Å whose 1s level the defect moves most, up or down. In, Ga and Zn count as bonded to O within 2.65, 2.35 and 2.5 Å, and to H within 2.45, 2.2 and 2.25, and H to O within 1.3.", "film's_making": "The film is modelled by 8 cubic, periodic and stoichiometric cells of 168 atoms, with no surface and no hydrogen of their own. A learned potential cooled each from a melt, at 10 K/ps from 1,900 to 700 K, at no pressure. r²SCAN relaxed the cells to zero pressure, though a cube keeps a shear stress of about 1 GPa, and aged them: it put a vacancy (neutral, and +2) or a proton at each O, or a hydride beside each metal atom, relaxed, undid that and relaxed again, and kept any form that was over 0.04 eV lower with no O–O or metal–metal bond. A wider search can still find lower ones. A sputtered or ALD film isn't made so, and its structure may differ.", "known_errors": "Against PySCF's r²SCAN with all electrons in 11 small molecules, the gradients at In, Ga and Zn were on average 10 to 12% too small with the usual potentials, and 2 to 4% with semicore ones, which free the next s and p shells. With either they were about 4% too small at O, and 3% too large at H. In four cells of amorphous InGaZnO₄, semicore potentials raised In's by 10%, Ga's by 9% and Zn's by 4%. No value here is corrected for that. In five defects' cells with the usual potentials, a cutoff of 600 eV or four k-points moved an element's in r²SCAN by under 1% on average. No larger cell was tried, and no second code has repeated a film.", "lab_check": "Against seven measured couplings of Zn, Ga and O in crystalline oxides and hydroxides, r²SCAN's median miss was 20%, which misses our bar of 15%, LAK's 20% and HSE06's 18%. r²SCAN's were 20 to 26% too small at three Ga, 43% at the one Zn, and up to 17% too large at three O. With semicore potentials, which we tried afterwards, its median miss was 18%. We found none at In or H, or in a film.", "series": "Quadrupole couplings: oxygen vacancies in amorphous Ga–Zn oxide (Ga:Zn = 2:1)", "cell": {"name": "cell 5, site 133", "atoms_with_no_defect": "Ga48 Zn24 O96", "side_Å": 12.79, "film's_density_g/cm³": 5.08}, "charge": "0", "metals_about_the_vacant_site_in_the_perfect_film": "Ga3", "atoms_within_4_Å_of_the_defect_or_described_below,_by_their_numbers_in_this_cell,_xyz_in_Å": "the vacant site: 0.00 0.00 0.00; Ga 25: -1.04 0.24 1.16; Ga 23: 1.19 -0.55 1.05; O 159: -0.86 2.06 1.49; O 141: -2.10 -0.79 -1.83; O 82: 2.67 -1.16 0.13; O 129: 0.75 -2.36 1.55; O 95: -2.81 -0.19 0.88; O 79: -1.02 -0.72 2.94; O 161: 1.70 0.35 2.72; Zn 56: -3.28 0.44 -0.87; Zn 68: 0.55 3.27 0.88; O 142: -0.78 1.90 -2.82; O 94: 2.43 2.37 0.87; Ga 16: -1.45 0.24 -3.22; Ga 5: -0.85 -2.54 2.36; Zn 59: 1.93 -3.07 0.19; O 111: 3.06 0.84 -1.90; O 101: -2.80 2.27 -0.97; O 80: 0.31 3.69 -0.96; O 126: 1.00 -3.39 -1.49; Zn 62: 1.10 -2.07 -3.09; O 98: 0.29 -0.45 -3.85", "about_this_form": ["The film doesn't go back once this defect is undone, so its changes include a lasting rearrangement."], "nuclei": [{"nucleus": "¹⁷O of atom 98", "is": "the most changed O within 4 Å", "neighbours_(and_how_many_O_each_metal_has)": "Ga at 1.97 Å (4 O), Zn at 1.97 Å (4 O), Zn at 2.10 Å (4 O), Zn at 2.11 Å (4 O)", "from_the_defect_Å": 3.89, "in_the_perfect_film": "Ga at 1.81 Å (4 O), Zn at 1.84 Å (4 O), Zn at 1.95 Å (4 O)", "moved_from_there_Å": 1.03, "in_the_perfect_film_in_r²SCAN": {"C_Q_MHz": 4.51, "η": 0.42}, "C_Q_MHz": {"r²SCAN": 3.52, "LAK": 3.36, "HSE06": 3.62}, "η": {"r²SCAN": 0.95, "LAK": 0.93, "HSE06": 0.97}}, {"nucleus": "⁷¹Ga of atom 23", "is": "a metal with a share of the trapped electrons", "neighbours": "O at 1.85, 1.92 and 1.97 Å; nearest metal Ga at 2.37 Å", "from_the_defect_Å": 1.68, "in_the_perfect_film": "O at 1.84, 1.86, 1.86 and 1.89 Å; nearest metal Zn at 2.78 Å", "moved_from_there_Å": 0.28, "s_electrons_gained_in_r²SCAN": 0.12, "in_the_perfect_film_in_r²SCAN": {"C_Q_MHz": -12.5, "η": 0.25}, "C_Q_MHz": {"r²SCAN": -26.5, "LAK": -27.6, "HSE06": -28.1}, "η": {"r²SCAN": 0.06, "LAK": 0.05, "HSE06": 0.06}}, {"nucleus": "⁷¹Ga of atom 25", "is": "a metal with a share of the trapped electrons", "neighbours": "O at 1.84, 1.86 and 2.03 Å; nearest metal Ga at 2.37 Å", "from_the_defect_Å": 1.58, "in_the_perfect_film": "O at 1.80, 1.83, 1.87 and 1.89 Å; nearest metal Ga at 2.90 Å", "moved_from_there_Å": 0.31, "s_electrons_gained_in_r²SCAN": 0.11, "in_the_perfect_film_in_r²SCAN": {"C_Q_MHz": -15.9, "η": 0.92}, "C_Q_MHz": {"r²SCAN": 31.1, "LAK": 31.8, "HSE06": 32.4}, "η": {"r²SCAN": 0.78, "LAK": 0.81, "HSE06": 0.8}}], "other_atoms_within_4_Å": {"columns": "the atom (and its neighbours), its distance from the defect in Å, C_Q in MHz in the perfect film in r²SCAN, the same here in r²SCAN, LAK and HSE06, and η here in r²SCAN", "rows": ["O 159 (Ga2Zn) 2.68 5.46 5.11 4.72 5.31 0.16", "O 141 (Ga2Zn, was Ga2Zn2) 2.90 3.63 4.15 3.88 4.26 0.88", "O 82 (Ga2Zn) 2.91 -5.16 -4.70 -4.44 -4.92 0.74", "O 129 (Ga2Zn) 2.92 4.55 -4.36 -4.06 -4.57 0.94", "O 95 (Ga2Zn) 2.95 5.28 5.46 5.13 5.65 0.85", "O 79 (Ga4, was Ga3) 3.19 4.32 -1.79 -1.70 -1.88 0.86", "O 161 (Ga3) 3.22 6.11 5.98 5.59 6.20 0.12", "Zn 56 (4 O) 3.42 -12.6 -12.3 -12.4 -12.7 0.97", "Zn 68 (4 O) 3.43 -15.5 -14.8 -15.0 -15.3 0.28", "O 142 (Ga3, was Ga3Zn) 3.49 4.91 4.75 4.37 4.92 0.60", "O 94 (Ga2Zn) 3.51 4.71 5.68 5.28 5.86 0.67", "Ga 16 (4 O) 3.54 10.3 22.0 22.0 22.4 0.77", "Ga 5 (4 O) 3.57 22.6 -24.0 -23.9 -24.9 0.20", "Zn 59 (4 O) 3.63 22.8 18.9 19.4 19.2 0.48", "O 111 (Ga2Zn) 3.70 5.63 5.93 5.50 6.13 0.41", "O 101 (Ga2Zn) 3.73 4.68 4.74 4.33 4.95 0.17", "O 80 (GaZn2) 3.82 5.55 5.44 5.01 5.65 0.33", "O 126 (GaZn3) 3.83 1.29 0.70 0.72 0.70 0.61", "Zn 62 (4 O) 3.88 -30.6 19.8 20.1 20.2 0.84"]}, "run_times": ["r²SCAN ground state, with core levels and field gradients, in VASP, 2 runs (167 to 168 atoms): 432 to 681 s each on 16 vCPUs (AMD EPYC, Intel Xeon).", "LAK ground state, with core levels and field gradients, in VASP (167 atoms): 418 s on 16 vCPUs (AMD EPYC).", "HSE06 ground state, with core levels and field gradients, in VASP (167 atoms): 4,562 s on 16 vCPUs (AMD EPYC)."]}